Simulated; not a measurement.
{"formula": "SrCuGe", "space_group": "P-6m2", "property": "plasma frequency and Fermi velocity", "method": {"name": "r²SCAN", "program": "The DFT code and BoltzTraP2 26.3.1", "known_error": "In our tests on 28 metals, its plasma frequencies missed the measured ones by 13% in the median and were mostly too high, most of all in the magnets Fe and FeSn, at 1.7 and 2.6 times the measured."}, "notes": ["BoltzTraP2 interpolated the bands from 240 irreducible k-points. The sums over the Fermi surface are at 300 K, without spin–orbit coupling. The plasma frequency is Drude's, unscreened. All electrons are taken to have one mean free path λ, which isn't calculated. Correlations that make electrons heavier are left out."], "structure": {"cell": {"a": 4.173, "c": 4.64}, "sites": [["Sr", "1a", 0, 0, 0], ["Cu", "1d", "1/3", "2/3", 0.5], ["Ge", "1f", "2/3", "1/3", 0.5]], "relaxed_in": "r²SCAN", "starting_structure": "a calculated one from the Materials Project"}, "values": {"plasma_frequency_eV": 4.73, "rms_fermi_velocity_1e5_m_per_s": 5.85, "resistivity_times_mean_free_path_1e-16_ohm_m2": 14.7, "lowest_plasma_frequency_eV": 2.18, "highest_plasma_frequency_eV": 5.58, "resistivity_times_mean_free_path_along_best_axis_1e-16_ohm_m2": 11.3, "resistivity_times_mean_free_path_along_worst_axis_1e-16_ohm_m2": 38.1}, "ground_state": {"method": "r²SCAN", "program": "dft", "energy_above_hull_meV_per_atom": 21, "magnetic_order": "none"}, "notes_on_the_results": {"notes": ["The plasma frequency is 5.58 eV in the ab plane and 2.18 along c, with a root mean square of 4.73. On their own k-mesh, these sums have 0.58 states per eV and atom at the Fermi level.", "The resistivity times λ is 11.3 × 10⁻¹⁶ Ω m² in the ab plane and 38.1 along c, with a harmonic mean of 14.7."]}, "run_times": {"this_property": ["r²SCAN single point with band energies, 3 runs (3 atoms, 900 k-points): from 13 s (bands at 96 k-points) to 20 s (bands at 240 k-points) on 4 vCPUs (Intel Xeon), summing to 49 s.", "BoltzTraP2, band interpolation and Boltzmann transport, 2 runs (3 atoms): 8 s (3 bands, 96 irreducible k-points) and 8 s (4 bands, 240 irreducible k-points) on 4 vCPUs (AMD EPYC).", "Together these used 4.3 vCPU-minutes."]}}